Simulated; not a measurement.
{"formula": "BaAgCr2O8", "space_group": "P-1", "property": "band gap", "method": {"name": "HSE06, without phonons or spin–orbit coupling", "program": "dft", "known_error": "We have no test on such magnets, and in our tests on 44 magnetic insulators of 3d metals HSE06 missed the measured gap by 0.7 eV on average."}, "notes": ["Whether the gap is direct is judged in the zone of the magnetic cell, which is twice as large as the crystal's primitive cell and folds its bands.", "The remaining notes are on the crystal's structure and ground state.", "r²SCAN can choose the wrong magnetic order, or give one to a crystal that really has none."], "caution": "The crystal's structure or ground state is in some doubt; see the notes after the results.", "values": {"band_gap_eV": 1.89, "gap_type": "indirect, but nearly direct", "least_direct_gap_eV": 1.9, "sizes_of_the_largest_moments_within_atomic_spheres_μB": {"Ag": 0.53, "O": 0.1}}, "structure": {"cell": {"a": 5.26, "b": 7.862, "c": 8.714, "alpha": 78.79, "beta": 89.88, "gamma": 74.33}, "sites": [["Ag", "2i", 0.2492, 0.5008, 0.7497], ["Ba", "1a", 0, 0, 0], ["Ba", "1f", 0.5, 0, 0.5], ["Cr", "2i", 0.1078, 0.7447, 0.3763], ["Cr", "2i", 0.393, 0.2558, 0.1235], ["O", "2i", 0.0091, 0.9655, 0.3408], ["O", "2i", 0.1621, 0.3271, 0.6094], ["O", "2i", 0.2007, 0.3207, 0.9597], ["O", "2i", 0.2296, 0.312, 0.2717], ["O", "2i", 0.2712, 0.6895, 0.228], ["O", "2i", 0.3009, 0.6787, 0.5399], ["O", "2i", 0.3383, 0.671, 0.8931], ["O", "2i", 0.4927, 0.035, 0.1599]], "relaxed_in": "r²SCAN", "starting_structure": "a calculated one from the Alexandria database"}, "ground_state": {"method": "r²SCAN", "program": "dft", "energy_above_hull_meV_per_atom": 56, "band_gap_eV": 0.66, "magnetic_order": "antiferromagnetic"}, "notes_on_the_results": {"notes": ["The remaining notes are on the crystal's structure and ground state.", "The crystal's relaxation began in space group R-3 with 12 atoms in the primitive cell, and didn't keep that symmetry.", "Against the structure on which the magnetic orders were first compared, the lowest one's relaxation strains the crystal by up to 5.2% and shifts atoms by up to 0.17 Å."]}, "run_times": {"this_property": ["HSE06 single point with band energies (48 atoms, 12 k-points, bands at 7 k-points, spin-polarised): 2.1 min on 32 vCPUs (AMD EPYC)."]}}